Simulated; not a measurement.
{"formula": "K3GdCl6", "space_group": "P2_1/c", "property": "Bader charges", "method": {"name": "r²SCAN+rVV10, with Bader's analysis of the density", "program": "our DFT code", "known_error": "In our tests on over 100 crystals, our DFT code's and VASP's mean charges of an element differed by 0.01 e in the median, and by about 0.3 e at most, in perchlorates, where our DFT code's match a calculation with all the electrons."}, "notes": ["A Bader charge is not an oxidation state: in a salt it's usually smaller, and in an alloy it also counts how the atoms share the space.", "Our own script averages the atoms' charges, and gives any maximum of the density on a bond between two like atoms of a non-metal or metalloid to those atoms.", "The remaining notes are on the crystal's structure and ground state.", "The gap of a halide in r²SCAN+rVV10 is typically 25 to 35% too narrow, by our tests.", "r²SCAN+rVV10 can choose the wrong magnetic order, or give one to a crystal that really has none."], "caution": "The crystal's structure or ground state is in some doubt; see the notes after the results.", "structure": {"cell": {"a": 7.268, "b": 7.93, "c": 12.537, "beta": 123.03}, "sites": [["K", "2a", 0, 0, 0], ["K", "4e", 0.2098, 0.084, 0.7435], ["Gd", "2d", 0.5, 0, 0.5], ["Cl", "4e", 0.1439, 0.1736, 0.4433], ["Cl", "4e", 0.2614, 0.716, 0.4233], ["Cl", "4e", 0.4032, 0.0587, 0.2655]], "relaxed_in": "r²SCAN+rVV10", "starting_structure": "a calculated one from the Open Quantum Materials Database"}, "values": {"mean_charges_e": {"K": 0.87, "Gd": 2.11, "Cl": -0.78}, "mean_basin_volumes_Å3": {"K": 21.5, "Gd": 16.0, "Cl": 36.7}}, "ground_state": {"method": "r²SCAN+rVV10", "program": "our DFT code", "energy_above_hull_meV_per_atom": 28, "magnetic_order": "ferromagnetic", "kind_of_order_is_decided_in_this_method": false}, "notes_on_the_results": {"notes": ["The remaining notes are on the crystal's structure and ground state.", "Another structure of this formula, one from the Materials Project in space group P2_1/c too but with its atoms arranged differently, lies 5 meV per atom below the crystal.", "The magnetic order is undecided, since the lowest states are too close to rank with confidence. The spins lie 7.3 Å or more apart and hardly couple, so they would be paramagnetic at all but the lowest temperatures.", "The gap depends on the order: in r²SCAN+rVV10 and on the same k-points, another state, with opposed spins and no net moment, has a gap that is 0.06 eV wider."]}, "run_times": {"this_property": ["Our DFT code, r²SCAN+rVV10 single point with Bader charges (20 atoms, 72 k-points, spin-polarised): 74 s on 16 vCPUs (Intel Xeon)."]}}